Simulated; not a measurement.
{"formula": "CdSe", "space_group": "P6_3mc", "property": "the gap and the moments in a hybrid functional", "method": {"name": "a hybrid functional, starting from the crystal as relaxed in r²SCAN+rVV10", "program": "dft", "settings": {"hybrid": "r2SCANh"}, "run_in": "r²SCANh", "as_run": ["The DFT code calculated the crystal as relaxed in r²SCAN+rVV10, with no atom moved, in r²SCANh, which has 10% exact exchange at every range, with the rest of exchange and correlation from r²SCAN."], "in_general": "Bands and any moments are made self-consistent in the hybrid from the ground state's magnetic order, with atoms held and without spin–orbit coupling. The less a crystal screens, the more exact exchange it needs. In our tests against 125 nonmagnetic solids' measured gaps, HSE06 was mostly nearer where PBE0 gave under 5 eV, which averaged 0.5 too wide. PBE0 was nearer above. Beyond 6.5 eV both fell short. The DFT code gives the levels and the moments, and our own scripts find the band edges among them."}, "notes": ["The DFT code calculated the crystal as relaxed in r²SCAN+rVV10, with no atom moved, in r²SCANh, which has 10% exact exchange at every range, with the rest of exchange and correlation from r²SCAN."], "structure": {"cell": {"a": 4.317, "c": 7.041}, "sites": [["Cd", "2b", "1/3", "2/3", 0], ["Se", "2b", "1/3", "2/3", 0.3759]], "relaxed_in": "r²SCAN+rVV10", "starting_structure": "a measured one from the Crystallography Open Database"}, "values": {"band_gap_by_r²SCANh_in_eV": 1.66}, "notes_on_the_results": {"notes": ["Band gap (r²SCANh): 1.66 eV, direct, at Γ. r²SCAN+rVV10's own gap is 1.09 eV, and direct."]}, "run_times": {"this_calculation": ["r²SCANh single point (4 atoms, 196 k-points): 14 s on 16 vCPUs (Intel Xeon)."]}}